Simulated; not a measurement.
{"formula": "HgMn3I8", "space_group": "R-3m", "property": "Bader charges", "method": {"name": "r²SCAN+U+rVV10 (U = 1.7 eV on Mn), with Bader's analysis of the density", "program": "our DFT code", "known_error": "In our tests on over 100 crystals, our DFT code's and VASP's mean charges of an element differed by 0.01 e in the median, and by about 0.3 e at most, in perchlorates, where our DFT code's match a calculation with all the electrons."}, "notes": ["Sites are numbered by element in the order of the structure's list, and are given only where an element's atoms differ by 0.05 e or more.", "A Bader charge is not an oxidation state: in a salt it's usually smaller, and in an alloy it also counts how the atoms share the space.", "Our own script averages the atoms' charges, and gives any maximum of the density on a bond between two like atoms of a non-metal or metalloid to those atoms.", "The values leave out spin–orbit coupling.", "The remaining notes are on the crystal's structure and ground state.", "In our tests on five chlorides and bromides, the gap in r²SCAN with a U was up to 1.5 eV too narrow.", "With spin–orbit coupling a gap in r²SCAN+U+rVV10 is usually too narrow, so it needn't be nearer the real one than the gap without.", "r²SCAN+U+rVV10 can choose the wrong magnetic order, or give one to a crystal that really has none."], "caution": "The crystal's structure or ground state is in some doubt; see the notes after the results.", "structure": {"cell": {"a": 8.364, "c": 20.62}, "sites": [["Hg", "3a", 0, 0, 0], ["Mn", "9e", 0.5, 0, 0], ["I", "6c", 0, 0, 0.2526], ["I", "18h", 0.162, 0.838, 0.5846]], "relaxed_in": "r²SCAN+U+rVV10 (U = 1.7 eV on Mn)", "starting_structure": "a calculated one from the Alexandria database"}, "values": {"mean_charges_e": {"Hg": 0.53, "Mn": 1.22, "I": -0.52}, "charges_of_unlike_sites_e": {"I1": -0.61, "I2": -0.49}, "mean_basin_volumes_Å3": {"Hg": 22.3, "Mn": 13.7, "I": 44.0}}, "ground_state": {"method": "r²SCAN+U+rVV10", "program": "our DFT code", "energy_above_hull_meV_per_atom": 15, "magnetic_order": "antiferromagnetic"}, "notes_on_the_results": {"notes": ["The remaining notes are on the crystal's structure and ground state.", "The ground state's band edges weren't searched for again with spin–orbit coupling, so its gap with that may be too wide."]}, "run_times": {"this_property": ["Our DFT code, r²SCAN+U+rVV10 single point with Bader charges (24 atoms, 49 k-points, spin-polarised): 69 s on 16 vCPUs (Intel Xeon)."]}}